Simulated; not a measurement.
{"formula": "Sr0.65Ba0.35WO4", "space_group": "I4_1/a", "property": "random alloy", "of": {"alloy": "Sr1-xBaxWO4", "x": 0.35}, "method": {"name": "r²SCAN on a special quasirandom cell of 120 atoms, at 0 K and without the entropy of mixing; the gap is HSE06's without spin–orbit coupling, self-consistent on one k-point, plus what a dense mesh adds in the end members, and with degenerate band edges averaged", "program": "The DFT code, and icet 4.0 for the arrangement", "known_error": "In our tests on 35 oxides of early transition metals to which it gave over 4 eV, HSE06's gap was always wider than the measured one, mostly an edge of absorption, by 1.0 eV on average; in 15 alloys, mostly of tetrahedral semiconductors, its bowing was 0.2 eV off on average."}, "notes": ["A point with no name holds a band edge of an end member, and in the alloy may lie on a valley's slope.", "The gap with spin–orbit coupling is HSE06's, less the 0.05 eV that the coupling takes from the end members' gaps in r²SCAN, in proportion.", "In our tests two codes' mixing energies differed by up to 1.3 meV per atom, which here would be 0.03 eV in the interaction parameter.", "The distances are means over each shared site's 8 nearest atoms.", "The formation energy is relative to bcc Ba, fcc Sr (ferromagnetic in r²SCAN, unlike the real metal; the moments lower it by about 8 meV per atom), bcc W and O₂ molecules.", "Our list of phases has no other structure of this formula, so none was compared.", "Coordinates of k are in the reciprocal axes of the conventional cell."], "values": {"band_gap_eV": 6.16, "band_gap_with_spin_orbit_eV": 6.11, "gap_type": "direct", "valence_top_at": "Γ", "conduction_bottom_at": "Γ", "gaps_to_the_conduction_edge_at_other_points_eV": {"zone-boundary point k = (0, 0, 1)": 6.23, "near k = (0.36, 0.54, 0)": 6.34, "near k = (0.3, 0.06, 1)": 6.44}, "bowing_at_this_x_eV": 0.1, "end_members_gaps_in_this_structure_eV": {"SrWO4": 6.07, "BaWO4": 6.34}, "mixing_energy_meV_per_atom": 6.4, "interaction_parameter_eV_per_shared_site": 0.168, "formation_energy_eV_per_atom": -2.879, "density_g_per_cm3": 6.33, "volume_Å3_per_atom": 15.42, "volume_above_vegards_law_percent": 0.1, "mean_nearest_neighbour_distances_Å": {"Sr–O": 2.62, "Ba–O": 2.73}}, "structure": {"origin_choice": 2, "cell": {"a": 5.506, "c": 12.204}, "sites": [[{"Sr": 0.65, "Ba": 0.35}, "4a", 0, 0.25, 0.125], ["W", "4b", 0, 0.25, 0.625], ["O", "16f", 0.1354, 0.0169, 0.7061]], "relaxed_in": "r²SCAN", "starting_structure": "one between the relaxed SrWO4 and BaWO4, both begun in the structure of SrWO4, which is a calculated one from the Materials Project"}, "ground_state": {"method": "r²SCAN", "program": "dft", "energy_above_hull_meV_per_atom": 6}, "notes_on_the_results": {"notes": ["The structure is the supercell's average, in SrWO4's symmetry, and the atoms lie up to 0.17 Å from its sites. A learned potential took the relaxation's first steps, and DFT finished it."]}, "run_times": {"this_property": ["r²SCAN single point, 7 runs (12 atoms): from 3 s (32 k-points) to 10 s (80 k-points) on 4 vCPUs (AMD EPYC), summing to 52 s.", "r²SCAN relaxation, 2 runs (12 atoms, 5 steps): 6 s (75 k-points) and 9 s (4×4×4 k-mesh) on 4 vCPUs (AMD EPYC).", "r²SCAN relaxation (120 atoms, 2×2×2 k-mesh, 4 steps): 1.8 min on 16 vCPUs (AMD EPYC).", "r²SCAN single point with band energies, 6 runs (12 atoms): from 6 s (75 k-points, bands at 3 k-points) to 12 s (75 k-points, bands at 49 k-points) on 4 vCPUs (AMD EPYC), summing to 50 s.", "r²SCAN single point with band energies (120 atoms, 1 k-point, bands at 8 k-points): 55 s on 16 vCPUs (AMD EPYC).", "r²SCAN+SOC single point with band energies, 3 runs (12 atoms): from 7 s (32 k-points, bands at 6 k-points) to 13 s (10 k-points, bands at 4 k-points) on 4 vCPUs (AMD EPYC), summing to 31 s.", "The learned potential PET-MAD, first guess at the structure, which DFT may not use (12 atoms): 15 s on 4 vCPUs (AMD EPYC).", "The learned potential PET-MAD, relaxations of the shaken end members, with the choice of their supercell (120 atoms): 71 s on 4 vCPUs (AMD EPYC).", "HSE06 single point with band energies, 4 runs (12 atoms, bands at 4 k-points): from 11 s (32 k-points) to 19 s (10 k-points) on 16 vCPUs (AMD EPYC), summing to 60 s.", "icet and the learned potential PET-MAD, search for a special quasirandom structure, and its relaxation to start DFT from (120 atoms): 81 s on 4 vCPUs (AMD EPYC).", "HSE06 single point with unfolded bands (120 atoms, 1 k-point, bands at 4 k-points): 54 min on 16 vCPUs (AMD EPYC).", "Together these used 16 vCPU-hours.", "Of these, the runs added for a random alloy's supercell (methods run: r²SCAN, a learned potential, HSE06, r²SCAN+SOC) used 16 vCPU-hours.", "A calculation may also rest on runs that weren't added for it.", "Its runs, timed or not, include those on its pure end members."]}}